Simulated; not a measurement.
{"title": "GaCl₃(g) + H* → GaCl₂* + HCl(g), at a surface Ge atom on H-covered Ge(110)", "sort": "exchange with a surface group", "process": "epitaxy on Ge from the vapour, or its doping, pretreatment or contamination", "equation": "GaCl₃(g) + H* → GaCl₂* + HCl(g)", "surface": "H-covered Ge(110): unreconstructed. Each dangling bond bears H. The site is a surface Ge atom. In the equation, * marks a group on the surface.", "molecules": ["gallium trichloride"], "series": [{"series": "exchange with a surface group, as the reaction changes (crystal: Ge; face: (110); cover of the other sites: H; at a surface Ge atom)", "what_changes": "the reaction", "here": "GaCl₃(g) + H* → GaCl₂* + HCl(g)"}, {"series": "exchange with a surface group, as the crystal changes (reaction: GaCl₃(g) + H* → GaCl₂* + HCl(g); face: (110); cover of the other sites: H)", "what_changes": "the crystal", "here": "Ge, at a surface Ge atom"}, {"series": "exchange with a surface group, as the face changes (reaction: GaCl₃(g) + H* → GaCl₂* + HCl(g); crystal: Ge; cover of the other sites: H; at a surface Ge atom)", "what_changes": "the face", "here": "(110)"}], "method": {"slab": "The slab has 5 atomic layers, and was built at the bulk's r²SCAN+rVV10 lattice constants. Its lowest layer is held, as is the underside's ending of H. The top's reconstruction and cover were chosen, and weren't tested against others. For this record DFT relaxed all but the 24 held atoms of the slab's 84 (Ge₆₀H₂₄), in a periodic cell of 12.00 by 11.31 Å at 90° (1.36 nm²) that is 25 Å high.", "dft": "Plane-wave PAW DFT in our DFT code, with a cutoff of 510 eV (around which the plane waves fade out), a 2×2 mesh of k-points shifted from Γ by 0.5 and 0.5 of a step, Gaussian smearing of 0.02 eV and a dipole correction. Each gas is one molecule in a box, at the same cutoff. Structures were converged on r²SCAN+rVV10's own forces, to 0.03 eV/Å unless a doubt says otherwise, by our optimiser, in which a learned potential only chooses the next point. Each energy is then a single point with a search for lower electronic states, magnetic ones included. The values in HSE06-D3(BJ), rev-vdW-DF2, RPBE and ωB97M-V are such single points on r²SCAN+rVV10's structures, and not those methods' own minima or saddles. RPBE has no dispersion term, so can put a state that dispersion binds, as it does a large adsorbed molecule, far too high.", "search": "Paths were searched with the potential PET-MAD (PET-MAD-S 1.6, learned from r²SCAN without spin), with D3(BJ) added. From 1 choice of reacting atoms it relaxed 100 poses with the bonds half made, tried to climb from 7 of them to saddles, and drove the bonds from 10 other starts, and found 16 paths, repeats included. 2 of the lowest paths were then tried in DFT. The record gives one that runs downhill from the gas if there is one, and otherwise the lowest, preferring those without side reactions. Each saddle has a negative curvature in DFT, and was followed down on both sides. A lower path, or another reaction altogether, may exist. Any barrier between the gas and the path's start wasn't searched for in DFT.", "clusters": "A value “on a cluster” is the slab's in ωB97M-V, plus the named method's less ωB97M-V's on H10Cl3GaGe4, which is cut from each structure around the reacting atoms, with H on its 7 cut bonds. A gas is its own cluster. Those runs are our DFT code's, all-electron and scalar-relativistic, with the functionals in x2c-TZVPPall with added diffuse functions, and with no counterpoise correction. CCSD(T) is on restricted Hartree–Fock orbitals, with a frozen core and frozen natural orbitals, in x2c-TZVPPall, and MP2 adds the step to x2c-QZVPPall with diffuse functions, without extrapolating. Whatever the cluster leaves out, such as most of a molecule's binding by dispersion, stays the hybrid's. As a test of the cut, the change from r²SCAN+rVV10 to ωB97M-V in the barrier differs by 0.01 eV between cluster and slab, or 1% of that value.", "zero_point_terms": "They are harmonic, from the vibrations of 11 atoms at and around the reacting bonds, with all the others held. Each is for r²SCAN+rVV10's own states, and needn't suit a method whose value is between others.", "warnings": "The optimiser's points go through the program's interface for dynamics, which can warn of a trajectory's energy whenever the search jumps to an unrelated structure. A real change of electronic state at a given structure shows against its single point, and is then listed as a doubt."}, "known_errors": ["This sort of step hasn't been checked against measurements. Where 17 of our saddles' energies from the gas were set against experiments, mostly for small molecules on silicon and metals, r²SCAN+rVV10 was off by 0.38 eV on average (70% of their mean size), and too low in 16. On the same structures the error was 0.30 eV (55%) in rev-vdW-DF2, 0.28 eV (51%) in RPBE.", "In 94 random steps of this kind, a second search with two to four times the tries found a path more than 0.1 eV lower, or one with no barrier, in 6, where barriers averaged 1.0 eV. Six slower ones hadn't ended, and neither search can find a mechanism that wasn't among its routes.", "On our structures, mostly of non-metals, VASP's single points repeated 133 of r²SCAN+rVV10's barriers to 0.008 eV on average (1% of their mean size), and 159 reaction energies to 0.012 eV (1%). A finer k-mesh moved such values by under 0.01 eV on average (under 1%), and by 0.17 eV at most.", "Energies are electronic ones, extrapolated to no smearing, with no zero-point, thermal or entropy terms and no spin–orbit coupling. They hold for this slab and coverage, and the slab's size wasn't varied for this case."], "reacting_bonds": {"site_and_mechanism": "the two bonds swap partners", "bonds_to_form": ["Ga85–Ge8", "Cl86–H83"], "bonds_to_break": ["Ge8–H83"], "bonds_free_to_break_or_stay": ["Ga85–Cl86"]}, "outcome": "One saddle was found on the path.", "values": [{"quantity": "barrier", "definition": "The energy of the saddle less that of the adsorbed complex. The path itself starts 0.05 eV above the latter, and no barrier between those two was calculated.", "eV": {"r²SCAN+rVV10": 1.37, "CCSD(T) on a cluster": 1.58, "HSE06-D3(BJ)": 1.37, "rev-vdW-DF2": 1.3, "RPBE": 1.38, "ωB97M-V": 1.62}, "agreement": "The slab's 4 methods with dispersion span 0.32 eV, or 23% of r²SCAN+rVV10's value.", "zero_point_term_to_add_eV": {"r²SCAN+rVV10": -0.09}}, {"quantity": "saddle's energy from the gas", "definition": "The energy of the saddle less that of the reactants apart. It's negative where the saddle lies below the gas's level.", "eV": {"r²SCAN+rVV10": 0.66, "CCSD(T) on a cluster": 0.95, "HSE06-D3(BJ)": 0.55, "rev-vdW-DF2": 0.65, "RPBE": 1.43, "ωB97M-V": 0.98}, "agreement": "The slab's 4 methods with dispersion agree on the sign, and span 0.43 eV, or 65% of r²SCAN+rVV10's value. RPBE, without dispersion, has the same sign as r²SCAN+rVV10.", "zero_point_term_to_add_eV": {"r²SCAN+rVV10": -0.08}}, {"quantity": "reverse barrier", "definition": "The energy of the saddle less that of the path's end.", "eV": {"r²SCAN+rVV10": 0.87, "CCSD(T) on a cluster": 1.1, "HSE06-D3(BJ)": 0.93, "rev-vdW-DF2": 0.88, "RPBE": 0.89, "ωB97M-V": 1.13}, "agreement": "The slab's 4 methods with dispersion span 0.26 eV, or 30% of r²SCAN+rVV10's value.", "zero_point_term_to_add_eV": {"r²SCAN+rVV10": -0.09}}, {"quantity": "largest rise", "definition": "Each method's own largest rise from one state to a later one, between the reactants and the products, among the states that it calculated. In r²SCAN+rVV10 it's from the adsorbed complex to the saddle.", "eV": {"r²SCAN+rVV10": 1.37, "CCSD(T) on a cluster": 1.58, "HSE06-D3(BJ)": 1.37, "rev-vdW-DF2": 1.3, "RPBE": 1.43, "ωB97M-V": 1.62}, "agreement": "The slab's 4 methods with dispersion span 0.32 eV, or 23% of r²SCAN+rVV10's value.", "zero_point_term_to_add_eV": {"r²SCAN+rVV10": -0.09}}, {"quantity": "adsorption energy", "definition": "The energy of the adsorbed complex less that of the reactants apart. It's negative where the gas binds, before it reacts. Only places near the reacting sites were searched.", "eV": {"r²SCAN+rVV10": -0.71, "CCSD(T) on a cluster": -0.63, "HSE06-D3(BJ)": -0.82, "rev-vdW-DF2": -0.65, "RPBE": 0.05, "ωB97M-V": -0.64}, "agreement": "The slab's 4 methods with dispersion agree on the sign, and span 0.18 eV, or 25% of r²SCAN+rVV10's value. RPBE, without dispersion, has the opposite sign to r²SCAN+rVV10.", "zero_point_term_to_add_eV": {"r²SCAN+rVV10": 0.01}}, {"quantity": "reaction energy", "definition": "The energy of the products apart less that of the reactants apart. It's negative where the step releases energy. The surface after was relaxed from this path's end, and may not be in its lowest form.", "eV": {"r²SCAN+rVV10": 0.08, "CCSD(T) on a cluster": 0.03, "HSE06-D3(BJ)": -0.13, "rev-vdW-DF2": -0.01, "RPBE": 0.38, "ωB97M-V": 0.07}, "agreement": "The slab's 4 methods with dispersion disagree on the sign, and span 0.21 eV. RPBE, without dispersion, has the same sign as r²SCAN+rVV10.", "zero_point_term_to_add_eV": {"r²SCAN+rVV10": -0.03}}, {"quantity": "reaction energy before anything leaves", "definition": "The energy of the path's end less that of the reactants apart.", "eV": {"r²SCAN+rVV10": -0.21, "CCSD(T) on a cluster": -0.15, "HSE06-D3(BJ)": -0.39, "rev-vdW-DF2": -0.23, "RPBE": 0.54, "ωB97M-V": -0.15}, "agreement": "The slab's 4 methods with dispersion agree on the sign, and span 0.24 eV, or 114% of r²SCAN+rVV10's value. RPBE, without dispersion, has the opposite sign to r²SCAN+rVV10.", "zero_point_term_to_add_eV": {"r²SCAN+rVV10": 0.02}}, {"quantity": "desorption energy of what leaves", "definition": "The energy of the products apart less that of the path's end. It includes the surface's relaxation afterwards, and no barrier to it was searched for.", "eV": {"r²SCAN+rVV10": 0.29, "CCSD(T) on a cluster": 0.18, "HSE06-D3(BJ)": 0.26, "rev-vdW-DF2": 0.23, "RPBE": -0.16, "ωB97M-V": 0.22}, "agreement": "The slab's 4 methods with dispersion agree on the sign, and span 0.07 eV, or 24% of r²SCAN+rVV10's value. RPBE, without dispersion, has the opposite sign to r²SCAN+rVV10.", "zero_point_term_to_add_eV": {"r²SCAN+rVV10": -0.05}}], "rate_constants": {"about": "log₁₀ of rates in s⁻¹ over one saddle at one site, by harmonic transition-state theory. Each takes its method's energies, and r²SCAN+rVV10's quantum vibrations of the atoms that the zero-point terms cover, with those under 50 cm⁻¹ raised to that. The spread is that of the methods with dispersion. It isn't the whole error, since tunnelling, other paths, anharmonic motion and the other atoms' entropy are left out. None is given where a barrier is too low for the theory, or from a molecule that the method binds by under 3kT. They haven't been checked against measurements, and aren't rates of growth or etching.", "tables": [{"of": "From the gas over the saddle. It's for a free site and an ideal gas at 1 Torr, and holds while adsorbed molecules mostly desorb again. None is given where they would mostly fill the site.", "rates": [{"celsius": 300, "log10_per_second": {"r²SCAN+rVV10": -3.9, "CCSD(T) on a cluster": -6.5, "HSE06-D3(BJ)": -2.9, "rev-vdW-DF2": -3.8, "RPBE": -10.7, "ωB97M-V": -6.7}, "spread_in_decades": 3.8}, {"celsius": 400, "log10_per_second": {"r²SCAN+rVV10": -3.0, "CCSD(T) on a cluster": -5.1, "HSE06-D3(BJ)": -2.1, "rev-vdW-DF2": -2.9, "RPBE": -8.8, "ωB97M-V": -5.4}, "spread_in_decades": 3.3}, {"celsius": 500, "log10_per_second": {"r²SCAN+rVV10": -2.3, "CCSD(T) on a cluster": -4.2, "HSE06-D3(BJ)": -1.5, "rev-vdW-DF2": -2.2, "RPBE": -7.3, "ωB97M-V": -4.3}, "spread_in_decades": 2.8}]}, {"of": "From the adsorbed complex over the saddle. The molecule can desorb instead, so this doesn't rank gases by how readily they react.", "rates": [{"celsius": 300, "log10_per_second": {"r²SCAN+rVV10": 1.7, "CCSD(T) on a cluster": -0.2, "HSE06-D3(BJ)": 1.6, "rev-vdW-DF2": 2.3, "RPBE": null, "ωB97M-V": -0.6}, "spread_in_decades": 2.9}, {"celsius": 400, "log10_per_second": {"r²SCAN+rVV10": 3.4, "CCSD(T) on a cluster": 1.8, "HSE06-D3(BJ)": 3.4, "rev-vdW-DF2": 3.9, "RPBE": null, "ωB97M-V": 1.5}, "spread_in_decades": 2.4}, {"celsius": 500, "log10_per_second": {"r²SCAN+rVV10": 4.7, "CCSD(T) on a cluster": 3.3, "HSE06-D3(BJ)": 4.6, "rev-vdW-DF2": 5.1, "RPBE": null, "ωB97M-V": 3.0}, "spread_in_decades": 2.1}]}, {"of": "Backwards from the path's end over the saddle. The molecule can desorb instead, so this doesn't rank gases by how readily they react.", "rates": [{"celsius": 300, "log10_per_second": {"r²SCAN+rVV10": 5.8, "CCSD(T) on a cluster": null, "HSE06-D3(BJ)": 5.2, "rev-vdW-DF2": 5.7, "RPBE": null, "ωB97M-V": 3.5}}, {"celsius": 400, "log10_per_second": {"r²SCAN+rVV10": 6.8, "CCSD(T) on a cluster": null, "HSE06-D3(BJ)": 6.4, "rev-vdW-DF2": 6.7, "RPBE": null, "ωB97M-V": null}}, {"celsius": 500, "log10_per_second": {"r²SCAN+rVV10": 7.6, "CCSD(T) on a cluster": null, "HSE06-D3(BJ)": 7.2, "rev-vdW-DF2": null, "RPBE": null, "ωB97M-V": null}}]}]}, "states": {"about": "All of these are r²SCAN+rVV10's, unless a key names another method. An atom's number is its place in the cell, and a bonded neighbour is any atom within about 1.3 times the sum of the covalent radii, which at a saddle can be a mere contact. Energies count from the surface before the step, with any arriving gas far away. An imaginary wavenumber is from DFT's curvature along a direction that the optimiser's model gave, so its size is a lower limit. Stiff vibrations are the harmonic ones above 1300 cm⁻¹, of the atoms around the reacting bonds alone. Bader's charges are left out where their basins were doubtful, and on a slab with covalent bonds between like atoms, where their signs can mislead. Löwdin's are on another scale, and are too positive by the electrons that their orbitals miss, as their mean shows. A slab's gap and edges are those of the whole thin slab at its k-points, surface states and underside included, so they aren't the material's own. Those points omit Γ, so they can overstate even the slab's gap, and serve only to compare states. Where a molecule has no bound empty level, its LUMO is a state of its box. The dipole is the whole cell's, and is positive where its positive end is on top.", "in_order": [{"state": "the surface before the step", "is": "a minimum", "lengths_Å": {"Ge8–H83": 1.54}, "stiff_vibrations_per_cm": [2039, 2040, 2045], "bonded_neighbours_Å": {"Ge8": "H83 1.54, Ge5 2.43, Ge4 2.43, Ge20 2.44", "H83": "Ge8 1.54"}, "loewdin_charges_e": {"Ge8": 0.09, "H83": -0.02, "mean of all atoms": 0.03}, "gap_eV": {"r²SCAN+rVV10": 2.12, "HSE06-D3(BJ)": 2.48}, "band_edges_from_the_vacuum_eV": {"r²SCAN+rVV10": {"highest_filled": -4.96, "lowest_empty": -2.84}, "HSE06-D3(BJ)": {"highest_filled": -5.13, "lowest_empty": -2.65}}, "dipole_e_Å": 0.01}, {"state": "the arriving gas", "is": "a molecule of GaCl₃", "lengths_Å": {"Ga85–Cl86": 2.1}, "bonded_neighbours_Å": {"Ga85": "Cl86 2.10, Cl87 2.10, Cl88 2.10", "Cl86": "Ga85 2.10"}, "loewdin_charges_e": {"Ga85": 0.85, "Cl86": -0.21, "mean of all atoms": 0.05}, "homo_lumo_gap_eV": {"r²SCAN+rVV10": 5.66, "HSE06-D3(BJ)": 6.6}}, {"state": "the adsorbed complex", "is": "a minimum off the path, the lowest that was found with the gas whole, which may lie at another site", "energy_eV": -0.71, "lengths_Å": {"Ga85–Cl86": 2.14, "Ga85–H83": 1.82, "Ga85–Ge8": 3.3}, "stiff_vibrations_per_cm": [1675, 2076, 2078], "bonded_neighbours_Å": {"Ge8": "H83 1.64, Ge5 2.44, Ge4 2.44, Ge20 2.44", "H83": "Ge8 1.64, Ga85 1.82", "Ga85": "H83 1.82, Cl86 2.14, Cl87 2.14, Cl88 2.14", "Cl86": "Ga85 2.14"}, "loewdin_charges_e": {"Ge8": 0.18, "H83": -0.1, "Ga85": 0.72, "Cl86": -0.26, "mean of all atoms": 0.03}, "gap_eV": {"r²SCAN+rVV10": 1.9, "HSE06-D3(BJ)": 2.3}, "dipole_e_Å": -0.59, "other_bonds_since_the_reactants": "H83–Ga85 formed"}, {"state": "the path's start", "is": "a minimum", "energy_eV": -0.66, "lengths_Å": {"Ga85–Ge8": 3.23, "Cl86–H83": 3.01, "Ge8–H83": 1.63, "Ga85–Cl86": 2.13}, "other_bonds_since_the_reactants": "H83–Ga85 formed"}, {"state": "the saddle", "is": "a saddle", "energy_eV": 0.66, "lengths_Å": {"Ga85–Ge8": 2.58, "Cl86–H83": 1.6, "Ge8–H83": 1.99, "Ga85–Cl86": 2.39}, "angles_deg": {"H83–Ge8–Ga85": 47, "Cl86–Ga85–Ge8": 91, "Ge8–H83–Cl86": 164, "Ga85–Cl86–H83": 52}, "imaginary_wavenumber_per_cm": 845, "stiff_vibrations_per_cm": [2063, 2066], "bonded_neighbours_Å": {"Ge8": "Ge5 2.45, Ge4 2.47, Ge20 2.48, Ga85 2.58", "H83": "Cl86 1.60, Ga85 1.89", "Ga85": "H83 1.89, Cl87 2.13, Cl88 2.14, Cl86 2.39, Ge8 2.58", "Cl86": "H83 1.60, Ga85 2.39"}, "loewdin_charges_e": {"Ge8": -0.08, "H83": 0.17, "Ga85": 0.62, "Cl86": -0.18, "mean of all atoms": 0.03}, "gap_eV": {"r²SCAN+rVV10": 1.79, "HSE06-D3(BJ)": 2.19}, "dipole_e_Å": -0.46}, {"state": "the path's end", "is": "a minimum", "energy_eV": -0.21, "lengths_Å": {"Ga85–Ge8": 2.44, "Cl86–H83": 1.32, "Ge8–H83": 3.84, "Ga85–Cl86": 2.69}, "stiff_vibrations_per_cm": [2052, 2070, 2418], "bonded_neighbours_Å": {"Ge8": "Ga85 2.44, Ge5 2.45, Ge4 2.45, Ge20 2.45", "H83": "Cl86 1.32", "Ga85": "Cl87 2.16, Cl88 2.16, Cl86 2.69, Ge8 2.44", "Cl86": "H83 1.32, Ga85 2.69"}, "loewdin_charges_e": {"Ge8": -0.06, "H83": 0.25, "Ga85": 0.51, "Cl86": -0.04, "mean of all atoms": 0.03}, "gap_eV": {"r²SCAN+rVV10": 2.1, "HSE06-D3(BJ)": 2.45}, "dipole_e_Å": -0.46}, {"state": "the surface after the step", "is": "a minimum", "lengths_Å": {"Ga85–Ge8": 2.41}, "stiff_vibrations_per_cm": [2044, 2047], "bonded_neighbours_Å": {"Ge8": "Ga85 2.41, Ge5 2.44, Ge4 2.44, Ge20 2.45", "Ga85": "Cl88 2.15, Cl87 2.15, Ge8 2.41"}, "loewdin_charges_e": {"Ge8": -0.07, "Ga85": 0.56, "mean of all atoms": 0.03}, "gap_eV": {"r²SCAN+rVV10": 2.05, "HSE06-D3(BJ)": 2.43}, "band_edges_from_the_vacuum_eV": {"r²SCAN+rVV10": {"highest_filled": -5.57, "lowest_empty": -3.52}, "HSE06-D3(BJ)": {"highest_filled": -5.75, "lowest_empty": -3.32}}, "dipole_e_Å": -0.45}, {"state": "the leaving gas", "is": "a molecule of HCl", "lengths_Å": {"Cl86–H83": 1.28}, "stiff_vibrations_per_cm": [2971], "bonded_neighbours_Å": {"H83": "Cl86 1.28", "Cl86": "H83 1.28"}, "loewdin_charges_e": {"H83": 0.28, "Cl86": -0.19, "mean of all atoms": 0.05}, "homo_lumo_gap_eV": {"r²SCAN+rVV10": 7.77, "HSE06-D3(BJ)": 8.29}}]}, "structures": {"about": "Positions in Å of the reacting groups and the atoms that hold them, with the vacuum along +z. The slab is periodic in its plane, so two bonded atoms may be printed a cell apart. The minima and saddles are r²SCAN+rVV10's.", "the path's start": "Ge4 1.95 4.23 15.21; Ge5 6.06 4.21 15.19; Ge8 4.01 5.53 15.11; Ge20 4.00 7.09 13.22; H83 4.04 6.47 16.45; Ga85 3.99 6.25 18.26; Cl86 5.73 7.38 18.75; Cl87 2.07 7.09 18.63; Cl88 4.14 4.13 18.57", "the saddle": "Ge4 1.95 4.22 15.17; Ge5 6.02 4.21 15.19; Ge8 4.01 5.60 15.26; Ge20 3.99 7.09 13.29; H83 4.89 6.59 16.74; Ga85 3.50 5.86 17.78; Cl86 5.56 7.01 18.13; Cl87 1.93 7.08 18.53; Cl88 3.78 3.94 18.68", "the path's end": "Ge4 2.01 4.24 15.20; Ge5 5.98 4.24 15.18; Ge8 4.00 5.67 15.26; Ge20 4.00 7.09 13.25; H83 7.01 6.20 17.59; Ga85 3.85 6.63 17.49; Cl86 6.20 5.88 18.58; Cl87 3.99 8.64 18.27; Cl88 2.68 5.39 18.82"}, "run_times": ["relaxations with the learned potential PET-MAD and D3(BJ) (84 atoms): 24 s on 8 vCPUs (AMD EPYC).", "search for the step's paths with the learned potential PET-MAD and D3(BJ) (88 atoms): 730 s on 16 vCPUs (AMD EPYC).", "r²SCAN+rVV10 relaxation in our DFT code, with the learned potential PET-MAD choosing the steps, 4 runs (84 to 88 atoms): 85 to 184 s each on 16 vCPUs (AMD EPYC, Intel Xeon).", "r²SCAN+rVV10 single point in our DFT code, with a search for lower electronic states, 7 runs (84 to 88 atoms): 120 to 263 s each on 16 vCPUs (AMD EPYC, Intel Xeon).", "r²SCAN+rVV10 relaxation of a molecule in our DFT code, with the learned potential PET-MAD choosing the steps, 2 runs (2 to 4 atoms): 15 s each on 8 vCPUs (AMD EPYC).", "r²SCAN+rVV10 single point of a molecule in our DFT code, with a search for lower electronic states, 2 runs (2 to 4 atoms): 17 to 39 s each on 8 vCPUs (AMD EPYC, Intel Xeon).", "r²SCAN+rVV10 search for saddles and their ends in our DFT code, with the learned potential PET-MAD choosing the steps (88 atoms): 972 s on 16 vCPUs (Intel Xeon).", "rev-vdW-DF2 single point of a molecule in our DFT code, with a search for lower electronic states, 2 runs (2 to 4 atoms): 13 to 14 s each on 8 vCPUs (AMD EPYC, AMD EPYC 9755).", "RPBE single point of a molecule in our DFT code, with a search for lower electronic states, 2 runs (2 to 4 atoms): 6 to 8 s each on 8 vCPUs (AMD EPYC, AMD EPYC 9755).", "HSE06-D3(BJ) single point of a molecule in our DFT code, with a search for lower electronic states, 2 runs (2 to 4 atoms): 10 to 15 s each on 8 vCPUs (AMD EPYC, AMD EPYC 9755).", "ωB97M-V single point of a molecule in our DFT code, with a search for lower electronic states, 2 runs (2 to 4 atoms): 29 to 42 s each on 8 vCPUs (AMD EPYC, AMD EPYC 9755).", "rev-vdW-DF2 single point in our DFT code, with a search for lower electronic states (84 atoms): 104 s on 16 vCPUs (AMD EPYC).", "RPBE single point in our DFT code, with a search for lower electronic states (84 atoms): 209 s on 16 vCPUs (Intel Xeon).", "HSE06-D3(BJ) single point in our DFT code, with a search for lower electronic states (84 atoms): 21 s on one H200.", "ωB97M-V single point in our DFT code, with a search for lower electronic states (84 atoms): 47 s on one H200.", "rev-vdW-DF2 single points on 4 structures in our DFT code, with a search for lower electronic states (88 atoms): 416 s on 16 vCPUs (AMD EPYC).", "RPBE single points on 4 structures in our DFT code, with a search for lower electronic states (88 atoms): 836 s on 16 vCPUs (Intel Xeon).", "HSE06-D3(BJ) single points on 4 structures in our DFT code, with a search for lower electronic states (88 atoms): 4,732 s on 16 vCPUs (AMD EPYC 9755).", "ωB97M-V single points on 4 structures in our DFT code, with a search for lower electronic states (88 atoms): 13,570 s on 16 vCPUs (Intel Xeon 6975P-C).", "r²SCAN+rVV10 force constants by finite differences in our DFT code, 5 runs (84 to 88 atoms): 597 to 1,983 s each on 16 vCPUs (AMD EPYC, Intel Xeon).", "r²SCAN+rVV10 force constants by finite differences in our DFT code, 2 runs (2 to 4 atoms): 29 to 50 s each on 8 vCPUs (AMD EPYC, AMD EPYC 9755).", "single points of a molecule or a capped cluster in HSE06-D3(BJ), ωB97M-V, r²SCAN+rVV10, in a triple-zeta basis, in our DFT code, 7 runs (2 to 18 atoms): 3 to 71 s each on 8 vCPUs (AMD EPYC, AMD EPYC 9755, Intel Xeon).", "CCSD(T) of a molecule or a capped cluster in a triple-zeta basis, with MP2 in a quadruple-zeta one, in our DFT code (14 atoms): 54 s on 16 vCPUs (AMD EPYC).", "CCSD(T) of a molecule or a capped cluster in a triple-zeta basis, with MP2 in a quadruple-zeta one, in our DFT code, 2 runs (2 to 4 atoms): 6 to 20 s each on 8 vCPUs (AMD EPYC, AMD EPYC 9755).", "CCSD(T) of a molecule or a capped cluster in a triple-zeta basis, with MP2 in a quadruple-zeta one, in our DFT code, 4 runs (16 to 18 atoms): 98 to 145 s each on 32 vCPUs (Intel Xeon)."]}